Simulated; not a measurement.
{"molecule": "IrBr", "what": "How iridium monobromide ionises, takes up an electron and breaks into ions, in the gas", "formula": "BrIr", "about": "Each species is calculated as one molecule in vacuum, in its lowest form found. Molecules are chosen to fill series, and some have never been made.", "series": ["The ions of MBr, in the gas", "The ions of IrX, in the gas", "The ions of IrOₙBr, in the gas", "The ions of IrClₙBr, in the gas", "The ions of IrBrₙ, in the gas", "The ions of IrBr(CO)ₙ, in the gas", "Ions by the loss of Br from MBr, in the gas", "Ions by the loss of X from IrX, in the gas", "Ions by the loss of Br from IrOₙBr, in the gas", "Ions by the loss of Br from IrClₙBr, in the gas", "Ions by the loss of Br from IrBrₙ, in the gas", "Ions by the loss of Br from IrBr(CO)ₙ, in the gas"], "method": {"program": "PySCF 2.15.1, with density fitting. Our own code converges most of its orbitals, by direct minimisation, moves the atoms, and does some of its sums in a faster order.", "structures": "Relaxed in ωB97X-D3(BJ) and def2-TZVP (def2-SVP on C and H past 12 atoms), with core potentials beyond Kr, and with diffuse s and p functions for an anion. Differences of its forces gave the harmonic vibrations. Hirshfeld's charges and spins rest on spherical, spin-restricted Hartree–Fock atoms in their ground configurations, with fractional fillings.", "search": "A neutral's shapes, conformers and spins were searched with the learned potential OrbMol-v2, and then with DFT. Each ion was relaxed in its likely spins, first in def2-SVP, from the neutral's structure, from forms that the potential proposed and, with up to 8 atoms, from stretched and bent ones. It's the lowest form that any start reached, even if its bonds changed. Other isomers weren't searched for, and may lie lower.", "energies": "Differences of single points on those structures, with all electrons and scalar relativity (X2C), in x2c-TZVPPall with diffuse s, p and d functions (on H, x2c-TZVPall with a diffuse s). Each electronic state is the lowest found in ωB97X-D3(BJ), and the other methods start from it. Open shells are unrestricted, and so is a singlet where that was found to lower it. The main method is ωB97M-V, whose VV10 term is added after convergence, and B2GP-PLYP is a double hybrid. Each species has the spin that is lowest in ωB97M-V, unless all three other functionals put another lower. PBE0, and r²SCAN more so, tend to spread a hole or an extra electron too widely, which makes such ions too stable. An anion counts only if it holds its electron, in ωB97M-V and at its own structure, since the energy of one that doesn't depends on the basis.", "CCSD(T)": "On BHandHLYP's determinant of the same state, in x2c-QZVPPall with diffuse s to f functions (on H, x2c-TZVPPall with diffuse s and p). The empty orbitals are cut to the natural ones with fillings over about 10⁻⁴, and MP2 adds the rest. The valence is correlated, with the outer core of groups 1 to 12 and the filled d shell of groups 13 and 14. It isn't extrapolated to a complete basis.", "shared_terms": "Every method's value includes the same spin–orbit shift, from two-component X2C with Boettger's screening, in a split-valence basis, with 30% exact and 70% non-collinear Slater exchange, whose spin part is scaled where a transition metal's spin would otherwise change. In tests that scaling itself lowered a state by up to 0.14 eV (2% of an ionisation energy), and which states had it isn't recorded. The shift can also miss much of a degenerate level's lowering, which matters most in small radicals of heavy metals. Adiabatic values and thresholds are for 0 K, with the same unscaled zero-point energies. Vertical ones have none. An affinity is positive where the anion lies below the neutral.", "neutrals_whose_search_was_refined_in_PBE0-D3(BJ)_in_dft": ["IrBr"]}, "checks_against_measurements": ["On 24 measured vertical ionisation energies of transition metals' compounds (d⁰ and d¹⁰ halides and oxides, metallocenes and two carbonyls), ωB97M-V is off by a mean of 0.22 eV (2.3%), which passes the limit of 5% that was set beforehand, as do its trends. It had no case like this one, so this counts as unchecked.", "On 23 measured adiabatic ionisation energies of transition metals' compounds (small oxides, carbonyls, Cp compounds and three monofluorides), ωB97M-V is off by a mean of 0.22 eV (2.9%), which passes the limit of 5% that was set beforehand, as do its trends. It had no case like this one, so this counts as unchecked.", "On 36 measured adiabatic electron affinities of transition metals' compounds (mostly oxides and carbonyls, with only two halides), ωB97M-V is off by a mean of 0.20 eV (9.8%), which passes the limit of 12% that was set beforehand, as do its trends. It had no case like this one, so this counts as unchecked.", "On 14 measured vertical detachment energies (two thirds of them of metal halides' closed-shell anions), ωB97M-V is off by a mean of 0.13 eV (2.7%), but that is too few to judge. It gave no value for 1 more. Its mean signed error is -2.0%, and its largest is 0.22 eV. Its differences between related molecules are 17% off, and 5 of the 5 that are clearly not zero have the right sign. The other methods' mean errors are PBE0-D3(BJ) 11.1% on 14, r²SCAN-D4 15.0% on 14, B2GP-PLYP-D3(BJ) 5.4% on 14, CCSD(T) 1.2% on 14.", "On 16 measured thresholds of dissociative ionisation (of halomethanes, three hydrides and three carbonyls), ωB97M-V is off by a mean of 0.25 eV (2.1%), which passes the limit of 3% that was set beforehand, as do its trends. It had no case like this one, so this counts as unchecked.", "Vertical affinities and the other thresholds have no check of their own."], "check_of_the_search": "120 of these molecules, of up to 25 atoms, were drawn at random and calculated again from other starts, with twice the search. Of 63 main-group ones, 59 kept their ionisation energies and adiabatic affinity within 0.05 eV (about 0.5% of an ionisation energy), and in 1 a value changed by over 0.2 eV or only one search found the ion. Of 57 with a transition metal, 54 kept their ionisation energies and adiabatic affinity within 0.05 eV (about 0.5% of an ionisation energy), and in none a value changed by over 0.2 eV or only one search found the ion.", "check_in_a_second_code": "Psi4 1.11 repeated ωB97M-V's single points for 56 small molecules drawn at random, from its own first guess and with no search for the electronic state. Of 99 adiabatic ionisation energies and affinities, 88 agree within 0.02 eV (about 0.2% of an ionisation energy, or 1% of an affinity), and 9 differ by over 0.1 eV. In 8 of those Psi4's total energies are the higher, as they would be if it stopped in a higher state. The median difference is 0.3 meV. ", "doubts": ["Some of these results are doubtful; see the notes after them."], "ionisation": {"vertical_ionisation_energy": {"eV": {"ωB97M-V": 8.92, "PBE0-D3(BJ)": 8.79, "r²SCAN-D4": 8.85, "B2GP-PLYP-D3(BJ)": 8.88, "CCSD(T)": 8.75}, "agreement": "They agree on its sign, and span 0.17 eV (2% of ωB97M-V's).", "of_which_eV": {"spin–orbit": -0.03}}, "adiabatic_ionisation_energy": {"eV": {"ωB97M-V": 8.9, "PBE0-D3(BJ)": 8.8, "r²SCAN-D4": 8.78, "B2GP-PLYP-D3(BJ)": 8.84, "CCSD(T)": 8.81}, "agreement": "They agree on its sign, and span 0.12 eV (1% of ωB97M-V's).", "of_which_eV": {"zero-point": 0.0, "spin–orbit": 0.09}}, "the_ion's_relaxation_from_the_neutral's_structure_in_ωB97M-V_eV": -0.14, "the_orbital_that_is_emptied_in_ωB97M-V": {"percent_on": {"Ir 5d": 60, "Ir 6s": 34, "Br 4p": 6}, "rms_radius_Å": 1.4, "without_that_electron_it_is_a": "quartet"}}, "attachment": {"vertical_electron_affinity": {"eV": {"ωB97M-V": 1.63, "PBE0-D3(BJ)": 1.75, "r²SCAN-D4": 1.86, "B2GP-PLYP-D3(BJ)": 1.75, "CCSD(T)": 1.87}, "agreement": "They agree on its sign, and span 0.24 eV (15% of ωB97M-V's).", "of_which_eV": {"spin–orbit": -0.14}}, "adiabatic_electron_affinity": {"eV": {"ωB97M-V": 1.83, "PBE0-D3(BJ)": 1.92, "r²SCAN-D4": 2.03, "B2GP-PLYP-D3(BJ)": 1.94, "CCSD(T)": 2.05}, "agreement": "They agree on its sign, and span 0.22 eV (12% of ωB97M-V's).", "of_which_eV": {"zero-point": 0.01, "spin–orbit": -0.11}}, "anion's_vertical_detachment_energy": {"eV": {"ωB97M-V": 1.97, "PBE0-D3(BJ)": 2.1, "r²SCAN-D4": 2.25, "B2GP-PLYP-D3(BJ)": 2.11, "CCSD(T)": 2.2}, "agreement": "They agree on its sign, and span 0.28 eV (14% of ωB97M-V's).", "of_which_eV": {"spin–orbit": -0.19}}, "the_ion's_relaxation_from_the_neutral's_structure_in_ωB97M-V_eV": -0.16, "the_extra_electron's_orbital_in_the_relaxed_anion_in_ωB97M-V": {"percent_on": {"Ir 6s": 52, "Br 4p": 22, "Ir 5d": 12, "beyond the free atoms' filled and partly filled shells": 13}, "rms_radius_Å": 2.2, "without_that_electron_it_is_a": "triplet"}}, "breaking": {"a_threshold_is": "The least energy that an electron has to bring, for two parts at rest in their lowest forms. An ion can appear later than that, since no barrier or rate of breaking is calculated, and attachment happens only at the molecule's resonances, which aren't calculated either. A negative threshold means that the step gives out energy. To break a bond into neutrals or an ion pair, an electron usually has to excite the molecule first, which can take several eV more than the energy given. Only the breaks that are listed were calculated, and another, such as one within a ligand or the loss of H2 or HX, may need less.", "breaks": [{"parts": [{"species": "Ir", "name": "iridium atom", "spins": {"Ir": "quartet", "Ir⁺": "quintet", "Ir⁻": "triplet"}, "in_ωB97M-V_eV": {"adiabatic ionisation energy": 8.86, "adiabatic electron affinity": 1.39}}, {"species": "Br", "name": "bromine atom", "spins": {"Br": "doublet", "Br⁺": "triplet", "Br⁻": "singlet"}, "in_ωB97M-V_eV": {"adiabatic ionisation energy": 11.71, "adiabatic electron affinity": 3.23}}], "thresholds": [{"bond dissociation energy at 0 K": "IrBr → Ir + Br", "eV": {"ωB97M-V": 3.05, "PBE0-D3(BJ)": 3.03, "r²SCAN-D4": 3.24, "B2GP-PLYP-D3(BJ)": 3.02, "CCSD(T)": 2.99}, "agreement": "They agree on its sign, and span 0.25 eV (8% of ωB97M-V's).", "of_which_eV": {"zero-point": -0.02, "spin–orbit": -0.16}}, {"dissociative ionisation": "e⁻ + IrBr → Ir⁺ + Br + 2 e⁻", "eV": {"ωB97M-V": 11.91, "PBE0-D3(BJ)": 11.89, "r²SCAN-D4": 12.08, "B2GP-PLYP-D3(BJ)": 11.83, "CCSD(T)": 11.66}, "agreement": "They agree on its sign, and span 0.42 eV (4% of ωB97M-V's).", "of_which_eV": {"zero-point": -0.02, "spin–orbit": -0.1}, "dissociation_energy_of_IrBr⁺_into_these_in_ωB97M-V_eV": 3.01}, {"dissociative ionisation": "e⁻ + IrBr → Ir + Br⁺ + 2 e⁻", "eV": {"ωB97M-V": 14.76, "PBE0-D3(BJ)": 14.78, "r²SCAN-D4": 15.05, "B2GP-PLYP-D3(BJ)": 14.69, "CCSD(T)": 14.66}, "agreement": "They agree on its sign, and span 0.39 eV (3% of ωB97M-V's).", "of_which_eV": {"zero-point": -0.02, "spin–orbit": -0.22}, "dissociation_energy_of_IrBr⁺_into_these_in_ωB97M-V_eV": 5.86}, {"dissociative attachment": "e⁻ + IrBr → Ir⁻ + Br", "eV": {"ωB97M-V": 1.65, "PBE0-D3(BJ)": 1.62, "r²SCAN-D4": 1.65, "B2GP-PLYP-D3(BJ)": 1.52, "CCSD(T)": 1.33}, "agreement": "They agree on its sign, and span 0.32 eV (19% of ωB97M-V's).", "of_which_eV": {"zero-point": -0.02, "spin–orbit": 0.06}, "dissociation_energy_of_IrBr⁻_into_these_in_ωB97M-V_eV": 3.48}, {"dissociative attachment": "e⁻ + IrBr → Ir + Br⁻", "eV": {"ωB97M-V": -0.18, "PBE0-D3(BJ)": -0.23, "r²SCAN-D4": -0.09, "B2GP-PLYP-D3(BJ)": -0.21, "CCSD(T)": -0.27}, "agreement": "They agree on its sign, and span 0.18 eV (100% of ωB97M-V's).", "of_which_eV": {"zero-point": -0.02, "spin–orbit": -0.01}, "dissociation_energy_of_IrBr⁻_into_these_in_ωB97M-V_eV": 1.65}, {"ion pair": "e⁻ + IrBr → Ir⁺ + Br⁻ + e⁻", "eV": {"ωB97M-V": 8.68, "PBE0-D3(BJ)": 8.63, "r²SCAN-D4": 8.75, "B2GP-PLYP-D3(BJ)": 8.6, "CCSD(T)": 8.4}, "agreement": "They agree on its sign, and span 0.35 eV (4% of ωB97M-V's).", "of_which_eV": {"zero-point": -0.02, "spin–orbit": 0.05}}]}], "notes": ["In ωB97M-V the lowest dissociative ionisation here is e⁻ + IrBr → Ir⁺ + Br + 2 e⁻, at 11.91 eV. It's the lowest in the other methods too.", "In ωB97M-V the lowest dissociative attachment here is e⁻ + IrBr → Ir + Br⁻, at -0.18 eV. It's the lowest in the other methods too."]}, "structures": [{"species": "IrBr", "spin": "triplet", "⟨S²⟩_in_ωB97M-V": 2.01, "spins_relaxed": ["singlet", "triplet"], "electronic_energies_of_other_low_spins_over_this_one_eV": {"singlet": {"ωB97M-V": 0.36, "PBE0-D3(BJ)": 0.33, "r²SCAN-D4": 0.36, "B2GP-PLYP-D3(BJ)": 0.38, "note": "This is a mixture of spins (⟨S²⟩ is 1.00 in ωB97M-V), so the pure singlet's gap may differ much. It's probably about twice as large."}}, "in_ωB97X-D3(BJ)": {"parts": [{"part": "Ir", "count": 1, "Hirshfeld_charge_e": 0.15, "Hirshfeld_spin": 1.89}, {"part": "Br", "count": 1, "distances_Å": {"Ir–Br": 2.308}, "Hirshfeld_charge_e": -0.15, "Hirshfeld_spin": 0.12}], "zero_point_energy_eV": 0.017, "harmonic_wavenumbers_cm⁻¹": "278", "atoms_Å": "Ir 0.000 0.000 0.000; Br -2.257 0.071 -0.481"}}, {"species": "IrBr⁺", "spin": "quartet", "⟨S²⟩_in_ωB97M-V": 3.76, "spins_relaxed": ["doublet", "quartet", "sextet"], "electronic_energies_of_other_low_spins_over_this_one_eV": {"doublet": {"ωB97M-V": 0.53, "PBE0-D3(BJ)": 0.5, "r²SCAN-D4": 0.53, "B2GP-PLYP-D3(BJ)": 0.54, "note": "This is a mixture of spins (⟨S²⟩ is 1.76 in ωB97M-V), so the pure doublet's gap may differ much."}}, "starts_relaxed": {"by DFT": 9}, "in_ωB97X-D3(BJ)": {"parts": [{"part": "Ir", "count": 1, "Hirshfeld_charge_e": 0.72, "Hirshfeld_spin": 2.43}, {"part": "Br", "count": 1, "distances_Å": {"Ir–Br": 2.224}, "Hirshfeld_charge_e": 0.28, "Hirshfeld_spin": 0.57}], "zero_point_energy_eV": 0.021, "harmonic_wavenumbers_cm⁻¹": "333", "atoms_Å": "Ir 0.000 0.000 0.000; Br -2.189 0.099 -0.383"}}, {"species": "IrBr⁻", "spin": "quartet", "⟨S²⟩_in_ωB97M-V": 3.76, "spins_relaxed": ["doublet", "quartet"], "electronic_energies_of_other_low_spins_over_this_one_eV": {"doublet": {"ωB97M-V": 0.09, "PBE0-D3(BJ)": 0.14, "r²SCAN-D4": 0.24, "B2GP-PLYP-D3(BJ)": 0.21}}, "starts_relaxed": {"by DFT": 8}, "in_ωB97X-D3(BJ)": {"parts": [{"part": "Ir", "count": 1, "Hirshfeld_charge_e": -0.53, "Hirshfeld_spin": 2.8}, {"part": "Br", "count": 1, "distances_Å": {"Ir–Br": 2.498}, "Hirshfeld_charge_e": -0.47, "Hirshfeld_spin": 0.2}], "zero_point_energy_eV": 0.011, "harmonic_wavenumbers_cm⁻¹": "182", "atoms_Å": "Ir 0.000 0.000 0.000; Br -2.452 0.147 -0.455"}}], "notes_on_the_results": {"doubts": ["The spin–orbit shift, which is only rough for a transition metal's ions, is 0.22 eV for e⁻ + IrBr → Ir + Br⁺ + 2 e⁻ (and over 0.1 eV for the adiabatic electron affinity, the vertical electron affinity, the anion's vertical detachment energy and 2 more thresholds).", "The doublet of IrBr⁻ lies too close to its quartet to be sure of its spin.", "The methods disagree on the spin of Ir⁺: the triplet is lower in ωB97M-V, by up to 0.13 eV. The relaxed Ir⁺ is taken as the quintet in every method."]}, "run_times": ["ωB97X-D3(BJ) relaxations of a neutral species, with its vibrations, and its single points in four functionals and with spin–orbit coupling, and its ions at that structure, its Hartree–Fock orbitals and its dipole in small fields, in PySCF, 3 runs (1 to 2 atoms): 18 to 751 s each on 4 vCPUs (AMD EPYC).", "CCSD(T) in a quadruple-zeta basis, in PySCF, 3 runs (2 atoms): 134 to 265 s each on 8 vCPUs (AMD EPYC).", "ωB97X-D3(BJ) relaxations of a cation, with its vibrations, and its single points in four functionals and with spin–orbit coupling, in PySCF, 3 runs (1 to 2 atoms): 17 to 379 s each on 4 vCPUs (AMD EPYC).", "ωB97X-D3(BJ) relaxations of an anion, with its vibrations, and its single points in four functionals and with spin–orbit coupling, in PySCF, 3 runs (1 to 2 atoms): 22 to 498 s each on 4 vCPUs (AMD EPYC, Intel Xeon).", "CCSD(T) in a quadruple-zeta basis, in PySCF, 6 runs (1 atoms): 13 to 87 s each on 4 vCPUs (AMD EPYC)."]}